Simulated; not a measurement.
{"formula": "Ba2Ti4O9F2", "space_group": "C2/m", "property": "point defect", "of": {"defect": "F on O's site", "site": ["O", "4i", 0.1194, 0, 0.35]}, "method": {"name": "r²SCAN supercell at one k-point, searched from several starting structures in PBEsol, relaxed in VASP, given its energies by single points in our DFT code, corrected for its size, and set against HSE06's band edges", "program": "VASP 6.6.1 for the supercells' structures, with our DFT code for their energies, our DFT code for the band edges and the permittivity, and pydefect 0.10.1 for the correction", "known_error": "This sort of defect wasn't checked systematically, but donors' levels deeper than 0.1 eV were 0.4 eV from measured ones on average, and anion vacancies' 0.6 eV; formation energies were 0.5 eV off for Schottky and Frenkel pairs, nearly all in halides, and a like calculation of neutral oxygen vacancies was 0.8 eV off. All those tests but the oxygen vacancies' had VASP's energies for the supercells, and not our DFT code's. The cells weren't relaxed again in our DFT code, which would usually change the energies only slightly. A capture's relaxation and emission peak are more sensitive to that."}, "notes": ["Only the nearest neighbours are listed, so longer bonds may be left out. In such a compound of Ti, HSE06's gap may be too wide as well as too narrow, and the levels' depths err with it. The edges' error also passes into the formation energies of charged states, and of those with a shallow or localised carrier.", "The remaining notes are on the crystal's structure and ground state.", "The gap in r²SCAN is typically 20 to 30% too narrow, by our tests."], "caution": "Some of these results are doubtful; see the notes after them.", "structure": {"cell": {"a": 14.779, "b": 3.906, "c": 10.372, "beta": 133.64}, "sites": [["Ba", "4i", 0.4267, 0, 0.1461], ["Ti", "4i", 0.1182, 0, 0.5467], ["Ti", "4i", 0.1665, 0, 0.2333], ["O", "2a", 0, 0, 0], ["O", "4i", 0.0618, 0, 0.6602], ["O", "4i", 0.1194, 0, 0.35], ["O", "4i", 0.3045, 0, 0.7565], ["O", "4i", 0.3536, 0, 0.4359], ["F", "4i", 0.2154, 0, 0.0759]], "relaxed_in": "r²SCAN", "starting_structure": "a guess, made by putting other elements into another crystal's structure, and relaxing or resizing it with learned potentials"}, "values": {"host_band_gap_eV": 4.11, "stable_charges": [1, 0], "further_charges_may_be_stable": true, "transition_levels": [{"charges": "+1/0", "above_valence_band_eV": 3.55, "below_conduction_band_eV": 0.56, "kind": "electron localised at the defect"}], "formation_energy_with_fermi_level_at_valence_band_top_eV": {"+1": -3.4, "0": 0.15}, "formation_energy_with_fermi_level_in_mid_gap_eV": -1.34, "growth_for_these_energies": {"favours_the_defect": "most", "chemical_potentials_from_elements_at_0_K_eV": {"F": -4.5, "O": -3.79}, "in_equilibrium_with": ["solid BaF₂ from the Materials Project", "solid Ba₂Ti₉O₂₀ from the Materials Project", "solid Ba₄Ti₁₃O₃₀ from the Materials Project", "solid Ba₃Ti₂₀O₄₀ from the Materials Project"]}, "opposite_growth": {"chemical_potentials_from_elements_at_0_K_eV": {"F": -3.15, "O": -1.1}, "in_equilibrium_with": ["O₂ gas at 1000 K and 1 bar", "solid BaF₂ from the Materials Project", "solid Ba₂Ti₉O₂₀ from the Materials Project", "solid Ba₄Ti₁₃O₃₀ from the Materials Project"], "adds_to_formation_energy_eV": 1.35}, "unpaired_electrons": {"+1": 0, "0": 1}, "capture_of_a_carrier": {"charge_before": 0, "captures": "hole", "zero_phonon_line_eV": 3.55, "relaxation_energy_eV": 0.86, "mean_phonon_energy_meV": 83, "huang_rhys_factor": 10.3, "classical_barrier_to_nonradiative_capture_eV": 2.13, "emission_peak_if_radiative_eV": 2.7, "emission_width_at_300_K_eV": 0.65}}, "ground_state": {"method": "r²SCAN", "program": "our DFT code", "energy_above_hull_meV_per_atom": 2, "magnetic_order": "none"}, "notes_on_the_results": {"notes": ["Charges from +1 to −1 were calculated, in a supercell of 85 atoms whose images lie 10.4 Å apart. There, at one mean-value k-point, away from Γ, VASP relaxed twelve defect structures with PBEsol, and then, with r²SCAN, the best at each charge that the defect held. A relaxation stops, often at its first step in the second functional, once it is predicted to gain under 4 meV more in the first or 8 meV in the second, and that gain is counted. One that runs out of steps may have up to 50 meV left. The size correction (after Kumagai and Oba) uses a static permittivity of 23 to 61 by axis. Of three sites it is on the one that is lowest at a charge of +1, by 0.05 and 0.17 eV in PBEsol. Its other charges were started only there, and on another site its levels may differ. Of the five sites that O has, only three were calculated.", "Aligned by the mean electrostatic potential, HSE06's valence-band top lies 0.70 eV below r²SCAN's, and its conduction-band bottom 0.52 eV above r²SCAN's, whose gap is 2.90 eV with the supercell's settings. Unless it is said below, a deep level stays put while those edges move, so its depth changes by that edge's shift.", "The formation energies and levels are from single points in our DFT code with r²SCAN, at the same k-point, on the structures that VASP relaxed: the perfect cell's and the defect's at a charge of +1, and also as the trapped electron distorts it. The elements' energies are our DFT code's too, as the chemical potentials are. The structures, the spins, the orbitals that decide which states count and the relaxation that follows a capture are VASP's. So are r²SCAN's own gap and band edges above, and the energy by which the perfect crystal traps a carrier, which therefore compares only roughly with the energies here.", "At the level (+1/0) the electron is localised on a single Ti (one with 2 F and 4 O neighbours). Its energy is taken from the orbital that it fills, in the distorted cell with that orbital empty, since r²SCAN would spread it out, and moves with the conduction-band bottom from r²SCAN to HSE06. It isn't known whether the defect can turn negative, since no starting structure put a second electron into the first one's distortion.", "At a charge of +1, it has 2 Ti at 1.96 to 2.21 Å and 2 Ba at 2.86 Å, where O had 2 Ti at 1.76 to 2.05 Å and 2 Ba at 2.84 Å. At a charge of 0 the defect has the localised electron. 83% of its orbital is on one Ti. The Ti's 4 bonds to O, of 1.87 to 1.97 Å, lengthen by between 0.03 and 0.10 Å, and its 2 bonds to F, of 1.97 Å, lengthen by 0.06 Å.", "These energies put the crystal 2 meV per atom above its competing phases of other formulas, which is within the functional's error, so it is taken as level with them, which narrows the chemical potentials' range or fixes them.", "At a charge of 0 the defect can capture a hole from the valence-band top, which frees 3.55 eV. The atoms then move, by 1.2 amu^½ Å in mass-weighted distance, and give 0.86 eV to phonons, so the emission peaks at 2.70 eV. Of that relaxation, 0.32 eV is the correction for the cell's size, mostly for the ions' polarisation beyond it. The motion and its forces are only those within the cell. By the forces that set off that motion, the phonons' mean energy is 83 meV, and so the Huang–Rhys factor is 10. That makes the band 0.63 eV wide at half its height in the cold, and 0.65 eV at 300 K. The two states' parabolas cross 2.1 eV up, which is the classical barrier to capture without light. Any error in HSE06's gap passes into these energies. Stiff modes rule the phonons' mean energy, so the Huang–Rhys factor is a lower bound. The hole is taken from its band's edge, though by this method it first traps itself in this crystal, by 0.68 eV, which would lower the zero-phonon line by as much. In our tests in GaN, this method's emission peaks were 0.15 to 0.9 eV too low.", "At a charge of −1 the extra electrons spread widely from each of the search's usual starting structures that settled in PBEsol, whose conduction band lies too low. A DX centre isn't ruled out.", "By this method an electron also traps itself in the perfect crystal, by 0.30 eV, so no more than the rest of its depth binds it to the defect.", "F₂ and O₂ are taken as no richer than at 1000 K and 1 bar, and all else is at 0 K. With the Fermi level less than 3.40 eV above the valence-band top its energy is below zero, so it would form until it had pushed the Fermi level back."]}, "run_times": {"this_property": ["Our DFT code, r²SCAN single point (17 atoms, 48 k-points): 12 s on 4 vCPUs (Intel Xeon).", "Our DFT code, HSE06 single point with band energies (17 atoms, 60 k-points, bands at 6 k-points): 3.1 min on 16 vCPUs (Intel Xeon).", "Our DFT code, r²SCAN single point with band energies (17 atoms, 81 k-points, bands at 4 k-points): 19 s on 4 vCPUs (AMD EPYC).", "Our DFT code, r²SCAN DFPT Γ-point phonons, permittivity and Born charges with their ground state (17 atoms, 48 k-points, further k-points of its own for the field's response): 38 s on 16 vCPUs (Intel Xeon).", "pydefect, finite-size charge corrections, 18 runs: 2 to 4 s each on 4 vCPUs (AMD EPYC), summing to 53 s.", "Our DFT code, r²SCAN single point, 3 runs (85 atoms, 1 k-point): from 29 s to 61 s (charged cell) on 4 vCPUs (Intel Xeon), summing to 2.4 min.", "Our DFT code, r²SCAN single point with band energies (17 atoms, 81 k-points, bands at 15 k-points): 22 s on 4 vCPUs (Intel Xeon).", "Its runs, timed or not, include those on the perfect crystal, and any on an element, but not those behind its hull of competing phases."]}}